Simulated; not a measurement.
{"title": "Selective deposition: Ru(tmm)(CO)₃ [tricarbonyl(trimethylenemethane)ruthenium] on a layer of the inhibitor SiMe₃(NMe₂) [(dimethylamino)trimethylsilane] on amorphous Ta₂O₅ with 4.7 OH per nm²", "layer": {"each_molecule_binds_by": "SiMe₃(NMe₂) + H* → SiC₃H₉* + C₂H₇N", "molecules_in_the_full_cell": 5, "molecules_per_nm2": 3.9, "note": "The layer is taken as given here, whether or not it would form and last at a process's temperature."}, "notation": "A star marks what is bound to the surface, and an inhibitor's group is written as its formula in square brackets.", "series": [{"series": "Selective deposition: Ru(tmm)(CO)₃ [tricarbonyl(trimethylenemethane)ruthenium] on a layer of SiMe₃(NMe₂) [(dimethylamino)trimethylsilane] on each surface", "what_changes": "the surface"}, {"series": "Selective deposition: each precursor on a layer of SiMe₃(NMe₂) [(dimethylamino)trimethylsilane] on amorphous Ta₂O₅ with 4.7 OH per nm²", "what_changes": "the precursor"}, {"series": "Selective deposition: Ru(tmm)(CO)₃ [tricarbonyl(trimethylenemethane)ruthenium] on a layer of each inhibitor on amorphous Ta₂O₅ with 4.7 OH per nm²", "what_changes": "the inhibitor"}], "method": {"slab": "The slab was cut from a glass that the learned potential PET-MAD-S 1.6 quenched from the melt, and that r²SCAN+rVV10 relaxed to zero stress. Its lower part is held, and carries three split water molecules. That potential placed the water, and annealed the slab, and r²SCAN+rVV10 then chose among several forms. Learned potentials proposed the layer's packing. For this record DFT relaxed all but the 49 held atoms of the slab's 162 (Ta₂₄Si₅C₁₅H₅₂O₆₆), in a periodic cell of 11.13 by 11.42 Å at 92° (1.27 nm²) that is 32.5 Å high. Those atoms and that height are the full layer's.", "dft": "Plane-wave PAW DFT, with a cutoff of 540 eV (around which the plane waves fade out), the Γ point alone, Gaussian smearing of 0.01 eV and a dipole correction. Each gas is one molecule in a box, at the same cutoff. Structures were converged on r²SCAN+rVV10's own forces, to 0.05 eV/Å, or at worst 0.1, unless a doubt says otherwise, by our optimiser, in which a learned potential only chooses the next point. Each energy is then a single point with a search for lower electronic states, magnetic ones included. The values in HSE06-D3(BJ), optB88-vdW, rev-vdW-DF2 and ωB97M-V are such single points on r²SCAN+rVV10's structures, and not those methods' own minima or saddles.", "search": "The structures were proposed by the potential PET-MAD (PET-MAD-S 1.6, learned from r²SCAN without spin), with D3(BJ) added. For binding, the whole precursor was dropped on the layer from up to 32 starts, and the lowest were briefly annealed with the layer. A reaction's own start counts as bound too, unless the potential's way in to it has a hump that would hinder it. A lower start behind such a hump is noted, or listed as a reaction if it binds by over 1.8 eV. Each search's energies count from the lowest, in DFT, of a few forms of the layer alone, among them any lower one that it had itself made. These reactions were searched, unless a note says otherwise: the sort that is fastest on the clean face and up to two others, at the roomiest places that the layer leaves, and the likeliest of a few sorts of attack on the inhibitor. For each, the precursor was lowered into the layer from up to 32 starts, held with its bonds half made, and annealed. The lowest structures were climbed to saddles, or scanned along those bonds. Where the top was low, the precursor was also drawn back out by stages, to look for a higher point on its way in. DFT then converged the best path's top and its products, but didn't follow the path between them. A saddle has a negative curvature in DFT along the reacting bonds, and may have soft unstable motions besides. Where none was reached, the top is a structure that springs held, without the springs' energy, which can lie above or below the true saddle. Where the way in has a top too, the values are for the one whose free energy at 500 K is estimated to be higher, and each rate takes whichever is higher by its own method and temperature. One search or more was repeated with springs that keep the face's reacting atoms or the attacked inhibitor in place, as its first path had strayed. That can also bar a real path, such as one that pulls an atom out of the face. A second learned potential also annealed some of the best structures, and its structure is used where DFT found that clearly lower. A lower pose or path, or another reaction altogether, may exist.", "states": "All of these are r²SCAN+rVV10's, unless a key names another method. An atom's number is its place in the cell, and a bonded neighbour is any atom within about 1.3 times the sum of the covalent radii, which at a saddle can be a mere contact. Energies count from the surface before the step, with any arriving gas far away. A slab's gap and edges are those of the whole thin slab at its k-points, surface states and underside included, so they aren't the material's own. The dipole is the whole cell's, and is positive where its positive end is on top. The room above a site is the mean distance to the inhibitors' nearest heavy atom from points 1.5, 3 and 4.5 Å above it, each counted up to 6 Å. Positions are those of the precursor and the atoms that hold it, with the vacuum along +z.", "rates": "Rates are by transition-state theory, from each named method's energies on r²SCAN+rVV10's structures, with a value for each temperature. The spread is the range of the methods' logarithms. rev-vdW-DF2 and optB88-vdW are close kin, so their agreement shows little. Gases are ideal, with their translation, rigid rotation, symmetry number and spin. Estimated vibrations come from a rule of ours, which turns a gas's rigid motions into soft vibrations and is fitted to calculated ones, so their prefactors are only typical ones. On 919 calculated states, most of them outside that fit, it misses the free energy's thermal part by 12% on average (about 13-fold in a rate at 280 °C), and by far more with bulky ligands, so it's shifted to match a like calculated state where there is one. For a bulky precursor that is bonded or reacting on an insulator's layer, that shift instead comes from fits of ours to how tightly its structure is held, made on about 4,000 calculated states. With each face left out in turn, they miss those states' thermal part by 5% on average (about threefold in a rate at 250 °C). They're less sure in the most crowded states, and at a top that is no saddle. Every site is taken to cover 0.2 nm², to match the calculated one, to ignore its neighbours and to trap each molecule that strikes it while it's empty. Desorption follows from that by detailed balance. “At once” marks a constant over kT/h, about 10¹³ s⁻¹, where this theory fails and no spread is given. A reaction's rate is how fast an unreacted site is converted for good, if that were its only reaction. A product can fall back until its by-product leaves, or until a further step uses it up, which is assumed to take a second. Only the time that a site spends unreacted is counted, so a rate can exceed that step's. The rate includes the wait for a molecule, so it can't exceed the collisions, and methods that all reach that limit may still differ on the barrier. Tunnelling, other conformers and a weakly bound molecule's free gliding are left out, so the spread isn't the whole error. These are single steps on an ideal face, and not rates of growth."}, "known_errors": ["This method's transition states missed our check against measurements: r²SCAN+rVV10 put 18 of 19, mostly of small molecules on silicon and metals, lower against the gas than experiments do, and was off by 0.38 eV on average (76% of their mean size, or 3.7 decades in a rate at 250 °C), and rev-vdW-DF2 by 0.30 eV (59%). A second check judged r²SCAN+rVV10's mean errors by pass marks that we fixed beforehand. Its measurements are mostly of small molecules, and its desorptions mostly of weakly bound ones, near 200 K. The 55 free-energy barriers to desorption from metals were 22% off, mostly too high, which passes, but is no better than guessing one value for all (rev-vdW-DF2 was 30% off, mostly too low, and misses). Without Au and Ag r²SCAN+rVV10's error is 32%, which would miss. The 31 on bare oxides and graphite were 18% off, which passes (rev-vdW-DF2 was 29% off, and misses). The 20 prefactors of desorption were 1.5 decades off, mostly too high, which only just passes, but is no better than guessing one value for all. The 16 free-energy barriers to a first reaction on metals were 26% off, mostly too low, which misses (rev-vdW-DF2 was 26% off, mostly too low, and misses). The 14 free-energy barriers to a layer's decomposition on metals were 51% off, mostly too high, which misses, and is no better than guessing one value for all (rev-vdW-DF2 was 50% off, and misses). The worst was four times too high, in a perfect layer that left its fragments no free site, and 3 more layers gave no value. The 10 chances that a precursor reacts at a collision were 4.2 decades off, too high in 8, which misses, and is no better than guessing one value for all (rev-vdW-DF2 was 4.0 decades off, too high in 8, and misses). About half of those references are our estimates from the dose that saturates a face, whereas the calculation is for its best site. The 12 chances that H₂ or CH₄ reacts at a collision with a metal were 1.6 decades off, too high in 12, which passes (rev-vdW-DF2 was 1.0 decades off, too high in 10, and passes). The 43 full layers' densities were 27% off, which misses. On metals the outcome was right for 42 of 43 molecules that react on heating, and 18 of 27 that leave whole, which misses. Another 5 of its slowest cases hadn't ended. No rate was checked for a precursor of Mo, Ru or Hf, on a native oxide, or for any precursor on a layer.", "The layer is one packing in a small periodic cell, on an ideal slab, and a missing molecule repeats in every cell. A real layer has a range of gaps, and boundaries and dirt, and can spread aside to make room. A co-reactant can also change it, as by hydrolysing a silane's remaining ligands. So these numbers don't say whether a real film grows. No barrier in a layer has been checked against a measurement.", "Forty cases on layers were searched again, from another seed and with twice the effort. In r²SCAN+rVV10, 76 bound states moved by 0.06 eV on average (5% of the binding), and three were lower by 0.2 to 0.9 eV. 126 reactions' tops moved by 0.15 eV (13% of their mean distance from the gas's level): 12 were lower by 0.2 to 1.3 eV, and 14 higher by 0.2 to 1.0. So the fastest rate at 250 °C moved over a hundredfold on 17 of 75 faces. Both searches share their potentials and their rules for sites, and can miss the same path.", "Outside the rates, energies are electronic ones, extrapolated to no smearing, with no zero-point, thermal or entropy terms and no spin–orbit coupling. They hold for this slab and coverage, and the slab's size wasn't varied for this case.", "These are calculated steps on ideal slabs, and no forecast of whether or where a film grows, even where the methods agree. A rule that we built on such steps called 22 of 50 published cases of selective deposition rightly (44%), where always saying “no selectivity” gets 25.", "The Ta₂O₅ slab isn't in its lowest form. The values here count from the slab as it was prepared, unless they say otherwise."], "doubts": ["This is one patch of 1.3 nm² of one glass, whose sites differ from each other and from other patches'."], "on_the_full_layer": {"the_layer_alone": {"room_above_the_roomiest_site_Å": 2.4, "gap_eV": {"r²SCAN+rVV10": 3.76, "HSE06-D3(BJ)": 4.77}, "band_edges_from_the_vacuum_eV": {"r²SCAN+rVV10": {"highest_filled": -6.34, "lowest_empty": -2.58}, "HSE06-D3(BJ)": {"highest_filled": -7.01, "lowest_empty": -2.24}}, "dipole_e_Å": 0.6}, "binding": {"value": {"quantity": "adsorption energy of the whole precursor, which is negative where it binds", "eV": {"r²SCAN+rVV10": -0.54, "HSE06-D3(BJ)": -0.57, "optB88-vdW": -0.73, "rev-vdW-DF2": -0.48, "ωB97M-V": -0.62}, "agreement": "The slab's 5 methods with dispersion agree on the sign, and span 0.25 eV, or 46% of r²SCAN+rVV10's value."}, "held_by": "no bond or hydrogen bond, going by distances", "shortest_distances_Å": {"its H to an inhibitor's H": 2.28}, "height_of_its_Ru_above_the_undisturbed_layer's_highest_heavy_atom_Å": 1.7, "bader_charge_of_the_bound_molecule_e": 0.0}, "reactions": [{"sort": "addition of the face's O–H to its tmm ligand and its Ru", "equation": "O–H* + Ru(tmm)(CO)₃ → O–Ru(CO)₃(tmm·H)*"}, {"sort": "loss of its CO to the gas", "equation": "Ru(tmm)(CO)₃ → Ru(tmm)(CO)₂* + CO"}], "not_searched": ["No attack on the inhibitor was searched, since none of the usual sorts suits it and this precursor."], "rates": {"celsius": [150, 250, 350], "gas_pressure_Pa": 10, "log10_collisions_with_a_site_per_second": [4.2, 4.2, 4.1], "the_whole_molecule": {"vibrations": "estimated", "entropy_of_adsorption_J_per_mol_K_at_250_C_and_1_bar": -184, "desorption": {"log10_rate_constant_per_second": {"r²SCAN+rVV10": [12.5, "at once", "at once"], "rev-vdW-DF2": ["at once", "at once", "at once"], "optB88-vdW": [10.2, 11.6, 12.6], "HSE06-D3(BJ)": [12.1, "at once", "at once"], "ωB97M-V": [11.4, 12.6, "at once"]}}, "log10_share_of_sites_taken_if_it_did_not_react": {"r²SCAN+rVV10": [-8.3, -9.3, -10.0], "rev-vdW-DF2": [-8.9, -9.8, -10.4], "optB88-vdW": [-6.0, -7.5, -8.4], "HSE06-D3(BJ)": [-7.9, -9.0, -9.7], "ωB97M-V": [-7.2, -8.5, -9.3], "spread": [2.9, 2.3, 2.0]}}, "reactions": [{"equation": "O–H* + Ru(tmm)(CO)₃ → O–Ru(CO)₃(tmm·H)*"}, {"equation": "Ru(tmm)(CO)₃ → Ru(tmm)(CO)₂* + CO"}]}}, "on_the_layer_with_one_molecule_missing": {"the_layer_alone": {"room_above_the_roomiest_site_Å": 3.9, "gap_eV": {"r²SCAN+rVV10": 3.75, "HSE06-D3(BJ)": 4.75}, "band_edges_from_the_vacuum_eV": {"r²SCAN+rVV10": {"highest_filled": -6.32, "lowest_empty": -2.57}, "HSE06-D3(BJ)": {"highest_filled": -6.97, "lowest_empty": -2.22}}, "dipole_e_Å": 0.6}, "binding": {"value": {"quantity": "adsorption energy of the whole precursor, which is negative where it binds", "eV": {"r²SCAN+rVV10": -0.48, "HSE06-D3(BJ)": -0.55, "optB88-vdW": -0.66, "rev-vdW-DF2": -0.47, "ωB97M-V": -0.52}, "agreement": "The slab's 5 methods with dispersion agree on the sign, and span 0.19 eV, or 40% of r²SCAN+rVV10's value."}, "held_by": "no bond or hydrogen bond, going by distances", "shortest_distances_Å": {"its H to an inhibitor's H": 2.26}, "height_of_its_Ru_above_the_undisturbed_layer's_highest_heavy_atom_Å": 2.4, "bader_charge_of_the_bound_molecule_e": -0.01}, "reactions": [{"sort": "addition of the face's O–H to its tmm ligand and its Ru", "equation": "O–H* + Ru(tmm)(CO)₃ → O–Ru(CO)₃(tmm·H)*"}, {"sort": "loss of its CO to the gas", "equation": "Ru(tmm)(CO)₃ → Ru(tmm)(CO)₂* + CO", "outcome": "DFT converged a saddle, which in the learned potential leads from the whole precursor to the products. On the way in between the inhibitors, the potential found no hump that lay above both its own top of the reaction and a level 1.1 eV under the gas.", "doubts": ["Its by-product was started where a simple model of dispersion holds it well, so it may bind more strongly elsewhere on the surface."], "values": [{"quantity": "energy of the saddle, from the layer and the gas apart", "eV": {"r²SCAN+rVV10": 1.61, "HSE06-D3(BJ)": 1.63, "optB88-vdW": 1.34, "rev-vdW-DF2": 1.74, "ωB97M-V": 1.35}, "agreement": "The slab's 5 methods with dispersion agree on the sign, and span 0.40 eV, or 25% of r²SCAN+rVV10's value."}, {"quantity": "barrier, from the bound precursor to the saddle", "eV": {"r²SCAN+rVV10": 2.09, "HSE06-D3(BJ)": 2.17, "optB88-vdW": 2.0, "rev-vdW-DF2": 2.21, "ωB97M-V": 1.87}, "agreement": "The slab's 5 methods with dispersion span 0.34 eV, or 16% of r²SCAN+rVV10's value."}, {"quantity": "that top less the same reaction's on the clean face, each from its own reactants apart, in its own cell and at its own best site, which needn't be the same one", "eV": {"r²SCAN+rVV10": 0.92, "HSE06-D3(BJ)": 0.98, "optB88-vdW": 0.8, "rev-vdW-DF2": 0.86, "ωB97M-V": 0.71}, "agreement": "The slab's 5 methods with dispersion agree on the sign, and span 0.27 eV, or 29% of r²SCAN+rVV10's value."}, {"quantity": "reaction energy with all the products on the surface, from the layer and the gas apart", "eV": {"r²SCAN+rVV10": 1.19, "HSE06-D3(BJ)": 1.2, "optB88-vdW": 0.93, "rev-vdW-DF2": 1.35, "ωB97M-V": 0.79}, "agreement": "The slab's 5 methods with dispersion agree on the sign, and span 0.56 eV, or 47% of r²SCAN+rVV10's value."}, {"quantity": "reaction energy with its last product in the gas, from the layer and the gas apart", "eV": {"r²SCAN+rVV10": 1.39, "HSE06-D3(BJ)": 1.41, "optB88-vdW": 1.2, "rev-vdW-DF2": 1.54, "ωB97M-V": 1.0}, "agreement": "The slab's 5 methods with dispersion agree on the sign, and span 0.54 eV, or 39% of r²SCAN+rVV10's value."}], "states": [{"state": "the reaction's top", "energy_eV": 1.61, "lengths_Å": {"Ru151–O94": 2.77, "Ru151–C162": 2.97}, "height_of_its_Ru_above_the_undisturbed_layer's_highest_heavy_atom_Å": 0.6, "bonded_neighbours_Å": {"O94": "H95 0.96, Ta77 1.98", "Ru151": "C166 1.88, C164 1.88, C153 2.07, C155 2.13, C154 2.26, C152 2.30", "C162": "O163 1.13"}, "bader_charges_e": {"O94": -1.21, "Ru151": 0.86, "C162": 1.13}, "gap_eV": {"r²SCAN+rVV10": 2.76, "HSE06-D3(BJ)": 3.56}, "dipole_e_Å": 0.31}, {"state": "the products on the surface", "energy_eV": 1.19, "lengths_Å": {"Ru151–O94": 2.31, "Ru151–C162": 5.51}, "height_of_its_Ru_above_the_undisturbed_layer's_highest_heavy_atom_Å": 0.0, "bonded_neighbours_Å": {"O94": "H95 0.96, Ta77 2.02, Ru151 2.31", "Ru151": "C164 1.87, C166 1.88, C153 2.07, C155 2.15, C154 2.26, C152 2.26, O94 2.31", "C162": "O163 1.13"}, "bader_charges_e": {"O94": -1.21, "Ru151": 0.91, "C162": 1.21}, "gap_eV": {"r²SCAN+rVV10": 2.48, "HSE06-D3(BJ)": 3.31}, "dipole_e_Å": 0.18}, {"state": "the surface without what leaves", "energy_eV": 1.39, "lengths_Å": {"Ru151–O94": 2.32}, "height_of_its_Ru_above_the_undisturbed_layer's_highest_heavy_atom_Å": 0.0, "bonded_neighbours_Å": {"O94": "H95 0.96, Ta77 2.02, Ru151 2.32", "Ru151": "C164 1.87, C166 1.88, C153 2.07, C155 2.15, C154 2.26, C152 2.26, O94 2.32"}, "bader_charges_e": {"O94": -1.21, "Ru151": 0.91}, "gap_eV": {"r²SCAN+rVV10": 2.44, "HSE06-D3(BJ)": 3.28}, "dipole_e_Å": 0.17}], "positions_Å": {"the reaction's top": "Ta77 6.73 0.31 16.08; O94 6.72 -0.06 18.03; H95 6.69 -0.96 18.37; Ru151 6.89 0.97 20.59; C152 8.53 0.23 22.02; C153 8.46 1.62 21.78; C154 8.86 2.08 20.49; C155 7.25 2.22 22.27; H156 8.15 -0.16 22.95; H157 9.32 -0.35 21.55; H158 8.75 3.13 20.23; H159 9.64 1.54 19.96; H160 7.07 3.28 22.11; H161 6.83 1.84 23.20; C162 7.37 -1.96 20.63; O163 7.56 -2.63 21.53; C164 5.36 0.16 21.34; O165 4.43 -0.22 21.91; C166 5.91 2.08 19.42; O167 5.34 2.71 18.65"}}], "not_searched": ["No attack on the inhibitor was searched, since none of the usual sorts suits it and this precursor."], "rates": {"celsius": [150, 250, 350], "gas_pressure_Pa": 10, "log10_collisions_with_a_site_per_second": [4.2, 4.2, 4.1], "the_whole_molecule": {"vibrations": "estimated", "entropy_of_adsorption_J_per_mol_K_at_250_C_and_1_bar": -184, "desorption": {"log10_rate_constant_per_second": {"r²SCAN+rVV10": ["at once", "at once", "at once"], "rev-vdW-DF2": ["at once", "at once", "at once"], "optB88-vdW": [11.0, 12.3, "at once"], "HSE06-D3(BJ)": [12.4, "at once", "at once"], "ωB97M-V": [12.7, "at once", "at once"]}}, "log10_share_of_sites_taken_if_it_did_not_react": {"r²SCAN+rVV10": [-8.9, -9.8, -10.4], "rev-vdW-DF2": [-9.1, -10.0, -10.6], "optB88-vdW": [-6.8, -8.1, -9.0], "HSE06-D3(BJ)": [-8.2, -9.2, -9.9], "ωB97M-V": [-8.5, -9.5, -10.1], "spread": [2.3, 1.9, 1.6]}}, "reactions": [{"equation": "O–H* + Ru(tmm)(CO)₃ → O–Ru(CO)₃(tmm·H)*"}, {"equation": "Ru(tmm)(CO)₃ → Ru(tmm)(CO)₂* + CO", "vibrations": "estimated", "over_its_transition_state_from_the_bound_molecule": {"log10_prefactor_per_second_at_250_C": 12.7, "arrhenius_activation_energy_eV_at_250_C": {"r²SCAN+rVV10": 2.07, "rev-vdW-DF2": 2.18, "optB88-vdW": 1.98, "HSE06-D3(BJ)": 2.15, "ωB97M-V": 1.84}, "log10_rate_constant_per_second": {"r²SCAN+rVV10": [-11.9, -7.2, -4.0], "rev-vdW-DF2": [-13.3, -8.3, -4.9], "optB88-vdW": [-10.8, -6.3, -3.3], "HSE06-D3(BJ)": [-12.8, -8.0, -4.6], "ωB97M-V": [-9.2, -5.0, -2.2], "spread": [4.1, 3.3, 2.7]}}, "log10_reverse_rate_constant_per_second": {"r²SCAN+rVV10": [7.7, 8.6, 9.2], "rev-vdW-DF2": [8.0, 8.9, 9.5], "optB88-vdW": [7.8, 8.7, 9.3], "HSE06-D3(BJ)": [7.6, 8.5, 9.1], "ωB97M-V": [6.0, 7.2, 8.1], "spread": [2.0, 1.7, 1.4]}, "desorption_of_its_by_product": "at once", "log10_chance_that_a_colliding_molecule_reacts_before_it_leaves": {"r²SCAN+rVV10": [-25.0, -21.2, -18.6], "rev-vdW-DF2": [-26.6, -22.5, -19.6], "optB88-vdW": [-21.9, -18.6, -16.4], "HSE06-D3(BJ)": [-25.2, -21.3, -18.7], "ωB97M-V": [-21.9, -18.7, -16.4], "spread": [4.7, 3.9, 3.2]}, "log10_rate_per_site_per_second_if_it_were_the_only_reaction": {"r²SCAN+rVV10": [-20.8, -17.0, -14.4], "rev-vdW-DF2": [-22.4, -18.3, -15.5], "optB88-vdW": [-17.6, -14.5, -12.3], "HSE06-D3(BJ)": [-21.0, -17.2, -14.5], "ωB97M-V": [-17.7, -14.5, -12.3], "spread": [4.8, 3.8, 3.2]}}]}}, "run_times": ["annealing of the layer with the learned potential PET-MAD and D3(BJ), 2 runs (150 to 162 atoms): 467 to 491 s each on 16 vCPUs (AMD EPYC, Intel Xeon).", "search for the precursor's poses on the layer with the learned potential PET-MAD and D3(BJ), 2 runs (167 to 179 atoms): 637 to 943 s each on 16 vCPUs (AMD EPYC).", "search for the precursor's reaction in the layer with the learned potential PET-MAD and D3(BJ), 5 runs (167 to 179 atoms): 2,164 to 3,129 s each on 16 vCPUs (AMD EPYC, Intel Xeon).", "r²SCAN+rVV10 relaxation of a molecule in the DFT code, with the learned potential PET-MAD choosing the steps, 2 runs (2 to 17 atoms): 14 to 42 s each on 8 vCPUs (AMD EPYC).", "r²SCAN+rVV10 single point of a molecule in the DFT code, with a search for lower electronic states, 2 runs (2 to 17 atoms): 18 to 45 s each on 8 vCPUs (AMD EPYC).", "r²SCAN+rVV10 relaxation, with the learned potential PET-MAD choosing the steps, 19 runs (150 to 179 atoms): 44 to 570 s each on 16 vCPUs (AMD EPYC, Intel Xeon).", "anneals by molecular dynamics, and relaxations with a learned potential, and not DFT, 5 runs (167 to 179 atoms): 76 to 184 s each on one shared H100.", "r²SCAN+rVV10 single point, with a search for lower electronic states, 13 runs (150 to 179 atoms): 140 to 952 s each on 16 vCPUs (AMD EPYC, Intel Xeon).", "r²SCAN+rVV10 held relaxation, with the learned potential PET-MAD choosing the steps, 2 runs (179 atoms): 91 to 536 s each on 16 vCPUs (AMD EPYC, Intel Xeon).", "rev-vdW-DF2 single point, with a search for lower electronic states, 4 runs (150 to 167 atoms): 63 to 76 s each on 16 vCPUs (AMD EPYC).", "optB88-vdW single point, with a search for lower electronic states, 4 runs (150 to 167 atoms): 68 to 121 s each on 16 vCPUs (AMD EPYC, Intel Xeon).", "HSE06-D3(BJ) single point, with a search for lower electronic states, 2 runs (150 to 162 atoms): 19 s each on one H200.", "ωB97M-V single point, with a search for lower electronic states, 2 runs (150 to 162 atoms): 53 to 57 s each on one H200.", "rev-vdW-DF2 single point of a molecule in the DFT code, with a search for lower electronic states, 2 runs (2 to 17 atoms): 12 to 36 s each on 8 vCPUs (AMD EPYC).", "optB88-vdW single point of a molecule in the DFT code, with a search for lower electronic states, 2 runs (2 to 17 atoms): 10 to 38 s each on 8 vCPUs (AMD EPYC).", "HSE06-D3(BJ) single point of a molecule in the DFT code, with a search for lower electronic states (17 atoms): 16 s on one H200.", "ωB97M-V single point of a molecule in the DFT code, with a search for lower electronic states (17 atoms): 24 s on one H200.", "rev-vdW-DF2 single points on 3 structures in the DFT code, with a search for lower electronic states (179 atoms): 600 s on 16 vCPUs (Intel Xeon).", "optB88-vdW single points on 3 structures in the DFT code, with a search for lower electronic states (179 atoms): 311 s on 16 vCPUs (AMD EPYC).", "HSE06-D3(BJ) single points on 3 structures in the DFT code, with a search for lower electronic states (179 atoms): 70 s on one H100.", "ωB97M-V single points on 3 structures in the DFT code, with a search for lower electronic states (179 atoms): 179 s on one H100.", "r²SCAN+rVV10 search for a saddle in the DFT code, with the learned potential PET-MAD choosing the steps, 3 runs (167 atoms): 179 to 284 s each on 16 vCPUs (AMD EPYC).", "HSE06-D3(BJ) single point, with a search for lower electronic states, 2 runs (150 to 167 atoms): 537 to 1,771 s each on 16 vCPUs (AMD EPYC, Intel Xeon).", "ωB97M-V single point, with a search for lower electronic states, 2 runs (150 to 167 atoms): 2,011 to 4,474 s each on 16 vCPUs (AMD EPYC, Intel Xeon).", "HSE06-D3(BJ) single point of a molecule in the DFT code, with a search for lower electronic states (2 atoms): 11 s on 8 vCPUs (AMD EPYC).", "ωB97M-V single point of a molecule in the DFT code, with a search for lower electronic states (2 atoms): 28 s on 8 vCPUs (AMD EPYC).", "rev-vdW-DF2 single points on 6 structures in the DFT code, with a search for lower electronic states (167 atoms): 1,010 s on 16 vCPUs (Intel Xeon).", "optB88-vdW single points on 6 structures in the DFT code, with a search for lower electronic states (167 atoms): 336 s on 16 vCPUs (AMD EPYC).", "HSE06-D3(BJ) single points on 6 structures in the DFT code, with a search for lower electronic states (167 atoms): 2,884 s on 16 vCPUs (AMD EPYC).", "ωB97M-V single points on 6 structures in the DFT code, with a search for lower electronic states (167 atoms): 362 s on one H100."]}